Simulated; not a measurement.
{"formula": "SrCaAuSi3", "space_group": "Fmmm", "property": "optical response and colour of a metal", "method": {"name": "r²SCAN", "program": "dft", "known_error": "In our tests on 21 metals, its reflectance near 633 nm missed the measured one by 4 percentage points in the median, but by 19 to 28 in copper, TiN and AuAl₂, and in an earlier test by 38 in VN."}, "notes": ["The spectrum is that of independent particles, without local fields or spin–orbit coupling. The free electrons' damping isn't calculated, but taken as 0.1 eV. The transitions between bands are smeared by 0.1 eV, and their lifetimes, which would smooth peaks and dips, are left out.", "A reflectance is a flat surface's at normal incidence, and the colour is that of its mirror reflection in daylight. They and ε are means over polarisations. The film is free-standing and has that mean ε, and the sunlight is AM1.5G. The sphere is far smaller than the wavelength, and a value for a range is a mean over photon energy.", "The lowest plasmon is taken as the first energy at which ε₁ rises through zero with an ε₂ under 2, or under 5 if that zero is sharp. The strongest peak of energy loss can lie far higher. Over 8 eV ε₁ often grazes zero, so the plasmon can be many eV wide, and another zero could have counted. Its energy hasn't been tested against measurement."], "structure": {"cell": {"a": 8.293, "b": 9.061, "c": 14.347}, "sites": [["Sr", "8h", 0, 0.2491, 0], ["Ca", "8f", 0.25, 0.25, 0.25], ["Au", "8i", 0, 0, 0.3318], ["Si", "8i", 0, 0, 0.1642], ["Si", "16n", 0.2459, 0, 0.0827]], "relaxed_in": "r²SCAN", "starting_structure": "a calculated one from the Open Quantum Materials Database"}, "values": {"unscreened_plasma_energy_of_free_electrons_eV": 1.94, "least_unscreened_plasma_energy_over_polarisations_eV": 1.53, "polarisation_of_plasmon_and_onset": "along c", "lowest_plasmon_eV": 13.19, "interband_onset_eV": null, "reflectance_percent": {"450 nm": 47, "550 nm": 42, "633 nm": 39, "650 nm": 39}, "permittivity_at_633_nm": {"ε1": 15, "ε2": 13}, "interband_ε2": {"0.5 eV": 17, "0.75 eV": 28, "1 eV": 12, "1.25 eV": 7.6, "1.5 eV": 7.7, "2 eV": 13, "3 eV": 13, "5 eV": 6.9}, "colour_CIELAB": {"L*": 71, "a*": -2, "b*": -4, "C*": 5}, "sunlight_absorbed_by_an_opaque_piece_percent": 58, "daylight_through_a_10_nm_film_percent": 25, "width_of_hyperbolic_range_eV": 0.0, "absorption_of_a_small_sphere_in_water_um2_per_um3": {"400 to 700 nm": 9.7, "700 to 1350 nm": 6.5}, "mean_interband_ε2_from_800_to_2500_nm": 15}, "ground_state": {"method": "r²SCAN", "program": "dft", "energy_above_hull_meV_per_atom": 7, "magnetic_order": "none"}, "notes_on_the_results": {"notes": ["The free electrons' plasma energy is 1.94 eV (2.1 along a, 1.5 along b and 2.1 along c). The plasmon is given for light polarised along c, where the crystal conducts best. That polarisation's ε₁ first rises through zero at 0.35 eV, but with an ε₂ of 28 that is too damped to count as a plasmon. The lowest zero that is sharp, or has little loss, is the plasmon at 13.19 eV.", "Up to 8 eV, the mean ε₂ of the transitions between bands has local peaks of 29 at 0.7 eV, 19 at 2.4 eV and 16 at 3.6 eV. For light polarised along c, the ε₂ of the transitions between bands is already over 1 at 0.3 eV, the lowest energy that is looked at, so no onset is given. A clear window, in which it stays under 1 just above the plasmon, is looked for only where the plasmon lies under 5 eV.", "At 633 nm, by axis, ε is 18 + 17i along a, 4.6 + 4.1i along b and 21 + 17i along c. Depending on the polarisation, it reflects 47% along a, 21% along b and 48% along c, a contrast of 27 points.", "Between 0.5 and 5 eV, a small sphere of it in water absorbs with its most prominent peak at 1.08 eV, where its cross-section for each volume is 8.3 μm² per μm³ and ε is −1.7 + 8.2i for the polarisation that absorbs most. By 5 eV that cross-section has risen further, to 71. The sphere's plasmon needs ε₁ near −3.5 and a small ε₂.", "From 3.60 eV to 6.09 eV, ε₁ is negative for one polarisation and positive for another, and that is the widest of several such stretches. But to count as hyperbolic it has to be larger in size than ε₂ in both, and no such range is 0.05 eV wide. Within that stretch it comes nearest at 4.15 eV, where ε is −5.9 + 11i along a, 4.7 + 8.5i along b and −6.6 + 12i along c."]}, "run_times": {"this_property": ["r²SCAN single point with independent-particle optics (12 atoms, 243 k-points, 148 bands, k·p interpolation between the k-points): 2.7 min on 4 vCPUs (AMD EPYC)."]}}